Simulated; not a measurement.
{"formula": "Pd5PtIn6", "space_group": "Cmmm", "property": "orbital make-up of the electronic states", "method": {"name": "r²SCAN, with Löwdin's projections of the states", "program": "our DFT code", "known_error": "In our tests on 61 crystals, our DFT code and VASP agreed within 0.05 eV on a centre and 1 point on a share nine times in ten, but another choice of orbitals often changes a share by 10 to 60% of itself, and typically moves a centre by 0.1 eV, or by 0.3 for an early metal's d and 0.7 for a metal's p."}, "notes": ["Our DFT code projects the states on free atoms' orbitals, made orthogonal by Löwdin's method, and our own script averages over energy, so counts and shares are approximate.", "A shell's centre is the mean energy of the middle 80% of its filled states, over all its element's atoms, and its marks are the means around their 10% and 90% points. Its count includes its share of the bonds, so a formally empty shell has one too.", "Energies are from the Fermi level, and states are counted down to −12 eV, or −17 for In 5s and In 5p. A shell may have gaps between its marks, so its centre is a mean and needn't be a level. Weight in a distant band can pull a mark far out, and the centre too.", "Densities of states are of both spins, and are converged to about 5%, except beside narrow peaks and in dips. Those at the Fermi level are averaged over about 0.1 eV, so beside a steep edge they take in its tail.", "The rest of the states lies in shells that aren't named, such as most elements' outer s, or in no orbital, as between the atoms. Most metals' empty p shells aren't projected on, so their neighbours' counts and shares take in part of that weight.", "These states are calculated without spin–orbit coupling, which would split In 5p and Pt 5d."], "structure": {"cell": {"a": 4.63, "b": 13.896, "c": 6.524}, "sites": [["Pd", "2a", 0, 0, 0], ["Pd", "4i", 0, 0.3345, 0], ["Pd", "4j", 0, 0.329, 0.5], ["Pt", "2d", 0, 0, 0.5], ["In", "4l", 0, 0.5, 0.2518], ["In", "8n", 0, 0.1662, 0.249]], "relaxed_in": "r²SCAN", "starting_structure": "a calculated one from the Alexandria database"}, "values": {"filled_shells": {"Pd 4d": {"electrons_per_atom": 9.4, "centre_eV": -3.34, "lower_mark_eV": -4.9, "upper_mark_eV": -2.0}, "Pt 5d": {"electrons_per_atom": 9.1, "centre_eV": -3.51, "lower_mark_eV": -5.3, "upper_mark_eV": -1.8}, "In 5s": {"electrons_per_atom": 1.0, "centre_eV": -6.88, "lower_mark_eV": -9.2, "upper_mark_eV": -2.5}, "In 5p": {"electrons_per_atom": 2.1, "centre_eV": -4.05, "lower_mark_eV": -7.9, "upper_mark_eV": -0.7}}, "states_at_the_fermi_level_per_eV_per_atom": 0.29, "mean_states_per_eV_per_atom_in_ranges_from_the_fermi_level": {"−1.5 to 0 eV": 0.42, "−0.3 to 0 eV": 0.33, "0 to 0.3 eV": 0.31, "0 to 1.5 eV": 0.25}, "shares_at_the_fermi_level_percent": {"In 5p": 45, "Pd 4d": 26, "In 5s": 13, "Pt 5d": 7, "the rest": 9}, "states_at_the_fermi_level_per_eV_per_atom_of_its_element": {"Pd 4d": 0.18, "Pt 5d": 0.24, "In 5s": 0.074, "In 5p": 0.26}}, "ground_state": {"method": "r²SCAN", "program": "our DFT code", "energy_above_hull_meV_per_atom": 31, "magnetic_order": "none"}, "notes_on_the_results": {"notes": ["Within 1.5 eV of the Fermi level the density of states, per eV and atom and averaged over about 0.1 eV, is highest (0.61) at −1.20 eV. It stays above half of that from −1.43 to −0.03 eV. Within 1.5 eV of the Fermi level it is lowest (0.20) at +0.85 eV."]}, "run_times": {"this_property": ["Our DFT code, r²SCAN single point with density of states (12 atoms, 384 k-points, 2,250-point k-mesh for the density of states): 54 s on 16 vCPUs (AMD EPYC)."]}}